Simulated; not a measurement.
{"formula": "RbPbPO4", "space_group": "P2_1/m", "property": "relaxed structure and formation energy", "method": {"name": "r²SCAN", "program": "dft", "known_error": "On oxides and halides in our tests, it missed measured formation enthalpies by 0.07 eV per atom and volumes by 1% on average. Its competing phases and elements may have used any of our builds. Put on one zero, their energies agreed within 0.13 meV per atom in nine of ten, but about one magnetic run in fifty ended in another state."}, "notes": ["A learned potential took the relaxation's first steps, and DFT finished it. No distortion of lower symmetry was looked for, except any that an order of spins or orbitals brings, so the crystal may be unstable against one.", "The values with spin–orbit coupling rest on a further run, with no atom moved. All the others leave it out. In our tests on four compounds of Pb, formation energies lay 0.12 eV per atom below measured enthalpies on average without the coupling, and 0.03 below with it.", "The hull is built from a list of measured and predicted phases of these elements, in the same method. Most of those were relaxed by a learned potential and then loosely by DFT, which in a few left the potential's cell as it was.", "Without spin–orbit coupling, which lowers free atoms of Tl, Pb, Bi and Po, the cohesive energy is too high.", "A label such as O1 counts that element's sites, in the structure's order.", "The formation energy is relative to bcc Rb, fcc Pb, black P (measured enthalpies usually start from red P or else from white P, which lies higher) and O₂ molecules.", "The gap in r²SCAN is typically 20 to 30% too narrow, by our tests.", "With spin–orbit coupling a gap in r²SCAN is usually too narrow, so it needn't be nearer the real one than the gap without."], "values": {"formation_energy_eV_per_atom": -2.194, "energy_above_hull_meV_per_atom": 19, "cohesive_energy_eV_per_atom": 4.81, "band_gap_eV": 4.08, "gap_is_direct": false, "least_direct_gap_eV": 4.1, "density_g_per_cm3": 5.04, "volume_Å3_per_atom": 18.23, "magnetic_order": "none", "formation_energy_with_spin_orbit_eV_per_atom": -2.151, "band_gap_with_spin_orbit_eV": 3.82, "least_direct_gap_with_spin_orbit_eV": 3.84, "dimensions_of_bonding": 3, "is_polar": false, "nearest_neighbours_Å": {"P–O": 1.53, "Pb–O": 2.33, "Rb–O": 2.9}, "neighbours": {"Rb": "8 O at 2.90 to 3.24 Å", "Pb": "4 O (1 at 2.33, 2 at 2.34 and 1 at 2.65 Å) [PbO₄, all to one side, with angles of 60, 86, 88 and 128°; 2 more O at 3.11 Å]", "P": "4 O (1 at 1.53, 2 at 1.55 and 1 at 1.57 Å)", "O1": "1 P at 1.57 Å, 1 Pb at 2.33 Å (P–O–Pb 101°) and 1 Rb at 3.24 Å", "O2": "1 P at 1.53 Å, 1 Pb at 2.65 Å and 3 Rb (1 at 2.90 and 2 at 3.07 Å)", "O3": "1 P at 1.55 Å, 1 Pb at 2.34 Å (P–O–Pb 114°) and 2 Rb at 2.94 and 3.01 Å"}, "shortest_distances_of_other_pairs_Å": {"Rb–P": 3.53, "Rb–Pb": 3.8, "Pb–Pb": 3.88, "Rb–Rb": 3.92}, "lowest_mixture_of_other_formulas": [{"formula": "RbPb4(PO4)3", "space_group": "P6_3", "share_of_atoms": 0.571, "formation_energy_eV_per_atom": -2.12, "structure_is_by_analogy": true}, {"formula": "Rb4Pb(PO4)2", "space_group": "Ibam", "share_of_atoms": 0.429, "formation_energy_eV_per_atom": -2.292, "structure_is_by_analogy": true}], "energy_above_that_mixture_meV_per_atom": 0}, "structure": {"cell": {"a": 6.166, "b": 5.721, "c": 7.797, "beta": 111.84}, "sites": [["Rb", "2e", 0.1927, 0.25, 0.4584], ["Pb", "2e", 0.2898, 0.25, 1.0049], ["P", "2e", 0.7602, 0.25, 0.8023], ["O", "2e", 0.9161, 0.25, 0.0137], ["O", "2e", 0.9202, 0.25, 0.6918], ["O", "4f", 0.3978, 0.5302, 0.2409]], "relaxed_in": "r²SCAN", "before_relaxation": {"source": "a calculated one from the Alexandria database", "space_group": "P2_1/m", "cell": {"a": 6.197, "b": 5.821, "c": 7.793, "beta": 108.92}, "sites": [["Rb", "2e", 0.2065, 0.25, 0.4607], ["Pb", "2e", 0.2781, 0.25, 0.9901], ["P", "2e", 0.7553, 0.25, 0.8101], ["O", "2e", 0.9061, 0.25, 0.0172], ["O", "2e", 0.9144, 0.25, 0.6923], ["O", "4f", 0.4016, 0.5323, 0.2283]]}}, "notes_on_the_results": {"notes": ["Through its 4 O, Pb shares an edge with 1 P, and corners with 2 P. Through its 4 O, P shares an edge with 1 Pb, and corners with 2 Pb. That count leaves out Rb.", "The crystal lies 19 meV per atom above another structure of this formula, one built by analogy with a form of RbBaPO₄, in space group Pnma. That structure has a formation energy of −2.213 eV per atom and 16.3 Å³ per atom, and is listed with 28 atoms in its primitive cell. On its own mesh of k-points, that structure's gap is 4.6 eV in r²SCAN.", "The relaxed crystal is itself among the listed phases, one from Alexandria.", "No moments survive from a start with parallel spins.", "The band gap is indirect, from a point near k = (0.5, 0.34, 0.01) to a point near k = (0.5, 0.36, −0.46). The least direct gap lies at a point near k = (0.5, 0.36, −0.04). Here k is in the reciprocal axes of the conventional cell."]}, "run_times": {"relaxation_and_ground_state": ["The learned potential PET-MAD, first guess at the structure, which DFT may not use (14 atoms): 12 s on 4 vCPUs (Intel Xeon).", "r²SCAN single point, 3 runs (14 atoms): from 7 s (24 k-points) to 20 s (160 k-points) on 4 vCPUs, summing to 40 s.", "r²SCAN relaxation (14 atoms, 36 k-points, 8 steps): 10 s on 16 vCPUs (AMD EPYC).", "r²SCAN single point with band energies, 3 runs (14 atoms, 36 k-points): from 7 s (bands at 59 k-points) to 10 s (bands at 108 k-points) on 16 vCPUs (AMD EPYC), summing to 25 s.", "r²SCAN+SOC single point with band energies, 2 runs (14 atoms, 24 k-points): 10 s (bands at 17 k-points) and 11 s (with a search for the band edges over many further k-points) on 16 vCPUs (AMD EPYC).", "Together these used 18 vCPU-minutes."]}}